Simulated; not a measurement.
{"formula": "CaMg6NiO8", "space_group": "P4/mmm", "property": "electric field gradients and quadrupole couplings", "method": {"name": "r²SCAN+U (U = 2.4 eV on Ni)", "program": "our DFT code", "known_error": "In our tests on 74 crystals, none a known magnet or with a U, 83 quadrupole couplings lay typically 10% from the measured ones, but small ones can be far off, and in four salts with nearly degenerate d orbitals Fe's Mössbauer splittings were mostly 1.6 to 3 times too large."}, "notes": ["The gradients are for atoms at rest. Vzz is the tensor's principal value of largest size. A coupling is the size of eQVzz/h, for the isotope's tabulated quadrupole moment Q (Stone, IAEA, INDC(NDS)-0833, 2021). A site's number counts its element's sites in the structure's order.", "The gradient at Ni is less sure than the known error says. In our repeats of gradients over 0.3 × 10²¹ V/m² that passed our other checks, our DFT code's and VASP's sizes differed by over a quarter at 17 of 48 sites of Ni and 12 of 44 of Ir, against 4% of all others.", "The gradients are those of the magnetic state, whose order, uneven filling of the orbitals or slight distortion can give a site a gradient or an asymmetry that the structure's symmetry forbids. Where it makes a site's atoms differ, the largest is given. An NQR line leaves out the hyperfine field of that order, which would split it.", "The remaining notes are on the crystal's structure and ground state.", "In our tests on oxides of divalent Mn or Ni, the gap in r²SCAN with a U was mostly too narrow, by up to 1.8 eV.", "r²SCAN+U can choose the wrong magnetic order, or give one to a crystal that really has none."], "values": {"sites": {"Ca": {"Vzz_1e21_V_per_m2": 4.25, "asymmetry": 0.0, "isotope": "43Ca", "quadrupole_coupling_size_MHz": 4.19, "highest_NQR_line_MHz": 0.898}, "Mg1": {"Vzz_1e21_V_per_m2": -0.129, "asymmetry": 0.0, "Vzz_axis": "along c (towards a neighbouring O)", "isotope": "25Mg", "quadrupole_coupling_size_MHz": 0.62, "highest_NQR_line_MHz": 0.186}, "Mg2": {"Vzz_1e21_V_per_m2": -0.45, "asymmetry": 0.0, "Vzz_axis": "along c (towards a neighbouring O)", "isotope": "25Mg", "quadrupole_coupling_size_MHz": 2.16, "highest_NQR_line_MHz": 0.648}, "Mg3": {"Vzz_1e21_V_per_m2": -0.39, "asymmetry": 0.13, "Vzz_axis": "along c (towards a neighbouring O)", "isotope": "25Mg", "quadrupole_coupling_size_MHz": 1.85, "highest_NQR_line_MHz": 0.554}, "Ni": {"Vzz_1e21_V_per_m2": -6.89, "asymmetry": 0.0, "isotope": "61Ni", "quadrupole_coupling_size_MHz": 27.0, "highest_NQR_line_MHz": 13.5}, "O1": {"Vzz_1e21_V_per_m2": 4.15, "asymmetry": 0.26, "isotope": "17O", "quadrupole_coupling_size_MHz": 2.57, "highest_NQR_line_MHz": 0.761}, "O2": {"Vzz_1e21_V_per_m2": -5.99, "asymmetry": 0.12, "isotope": "17O", "quadrupole_coupling_size_MHz": 3.71, "highest_NQR_line_MHz": 1.11}, "O3": {"Vzz_1e21_V_per_m2": 0.39, "asymmetry": 0.0, "isotope": "17O", "quadrupole_coupling_size_MHz": 0.239, "highest_NQR_line_MHz": 0.072}, "O4": {"Vzz_1e21_V_per_m2": -0.21, "asymmetry": 0.0, "isotope": "17O", "quadrupole_coupling_size_MHz": 0.131, "highest_NQR_line_MHz": 0.039}}}, "structure": {"cell": {"a": 4.32, "c": 8.532}, "sites": [["Ca", "1a", 0, 0, 0], ["Mg", "1c", 0.5, 0.5, 0], ["Mg", "1d", 0.5, 0.5, 0.5], ["Mg", "4i", 0, 0.5, 0.2575], ["Ni", "1b", 0, 0, 0.5], ["O", "2e", 0, 0.5, 0.5], ["O", "2f", 0, 0.5, 0], ["O", "2g", 0, 0, 0.2642], ["O", "2h", 0.5, 0.5, 0.2513]], "relaxed_in": "r²SCAN+U (U = 2.4 eV on Ni)", "starting_structure": "a calculated one from the Materials Project"}, "ground_state": {"method": "r²SCAN+U", "program": "our DFT code", "energy_above_hull_meV_per_atom": 79, "magnetic_order": "antiferromagnetic"}, "run_times": {"this_property": ["Our DFT code, r²SCAN+U single point with electric field gradients (32 atoms, 147 k-points, spin-polarised): 27 s on 16 vCPUs (AMD EPYC)."]}}